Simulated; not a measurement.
{"formula": "Ca3CeTh2P6", "space_group": "C2/m", "property": "electric field gradients and quadrupole couplings", "method": {"name": "r²SCAN+rVV10", "program": "dft", "known_error": "In our tests on 74 crystals, 83 quadrupole couplings of various elements lay typically 10% from the measured ones, and within 25% four times in five, though small ones can be far off."}, "notes": ["The gradients are for atoms at rest. Vzz is the tensor's principal value of largest size. A coupling is the size of eQVzz/h, for the isotope's tabulated quadrupole moment Q (Stone, IAEA, INDC(NDS)-0833, 2021). A site's number counts its element's sites in the structure's order.", "Spin–orbit coupling is left out, which can move the gradients at and beside Ce and Th. In our tests it moved some heavy elements' by next to nothing, and Bi's in Bi₂Se₃ by over half.", "We haven't compared a gradient at Th with measurement, so the known error doesn't cover it.", "The remaining notes are on the crystal's structure and ground state.", "r²SCAN leaves the 4f electron of trivalent Ce at the Fermi level, which can make an insulator a metal. A partly filled 4f shell has several states in r²SCAN, and a calculation can end in one that is up to 0.1 eV per atom above the lowest."], "caution": "The crystal's structure or ground state is in some doubt; see the notes after the results.", "structure": {"cell": {"a": 7.218, "b": 12.501, "c": 7.106, "beta": 109.79}, "sites": [["Ca", "2a", 0, 0, 0], ["Ca", "4g", 0, 0.3333, 0], ["Ce", "2d", 0, 0.5, 0.5], ["Th", "4h", 0, 0.1666, 0.5], ["P", "4i", 0.2498, 0, 0.737], ["P", "8j", 0.244, 0.3353, 0.7378]], "relaxed_in": "r²SCAN+rVV10", "starting_structure": "a calculated one from the Alexandria database"}, "values": {"sites": {"Ca1": {"Vzz_1e21_V_per_m2": -0.55, "asymmetry": 0.76, "Vzz_axis": "at 46° to its shortest bond (to P)", "isotope": "43Ca", "quadrupole_coupling_size_MHz": 0.538, "highest_NQR_line_MHz": 0.108}, "Ca2": {"Vzz_1e21_V_per_m2": -0.48, "asymmetry": 0.25, "Vzz_axis": "at 40° to its shortest bond (to P)", "isotope": "43Ca", "quadrupole_coupling_size_MHz": 0.474, "highest_NQR_line_MHz": 0.101}, "Ce": {"Vzz_1e21_V_per_m2": 4.23, "asymmetry": 0.06}, "Th": {"Vzz_1e21_V_per_m2": 9.53, "asymmetry": 0.02, "isotope": "229Th", "quadrupole_coupling_size_MHz": 717, "highest_NQR_line_MHz": 215}, "P1": {"Vzz_1e21_V_per_m2": 0.94, "asymmetry": 0.14}, "P2": {"Vzz_1e21_V_per_m2": 0.95, "asymmetry": 0.17}}}, "ground_state": {"method": "r²SCAN+rVV10", "program": "dft", "energy_above_hull_meV_per_atom": 1, "magnetic_order": "none"}, "notes_on_the_results": {"notes": ["The remaining notes are on the crystal's structure and ground state.", "At its size, the gap in r²SCAN+rVV10 is typically 20 to 40% too narrow, by our tests, and can be under half the real one.", "Its Ce comes out tetravalent, with no moment, which is doubtful in a compound without N, O, F or Cl: in our tests Ce was trivalent in all 30 such compounds that had a gap and a measured structure, though most of their formulas ask for that. So the real crystal, if it exists, may have moments on Ce, and then a narrower gap or none, whatever the method's usual error."]}, "run_times": {"this_property": ["r²SCAN+rVV10 single point with electric field gradients (12 atoms, 150 k-points): 22 s on 16 vCPUs (Intel Xeon)."]}}